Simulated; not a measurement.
{"subject": "Segregation of F as an interstitial to the coincidence interface of RuAl(110) with Ta-terminated WC-type TaN(0001)", "series": ["Guests as interstitials at the coincidence interface of RuAl(110) with Ta-terminated WC-type TaN(0001), in which the guest changes", "F as an interstitial at the interfaces of RuAl (CsCl type), in which the other material or the faces that meet changes"], "method": "Plane-wave PAW r²SCAN, at a cutoff of 570 eV, with no spin–orbit coupling, zero-point energy or entropy. The periodic cell has 284 sites and one guest for every 1.51 nm² of the interface, 10.3 Å from its images. Its size is fixed, and its second interface, whose atoms are held, is 13.0 Å away across the RuAl. The learned potential PET-MAD proposed forms at the interface from 66 starts. r²SCAN relaxed 6 of those forms, mostly the likeliest to be lowest. The perfect crystal, in a cell of 128 sites, was searched likewise. Throughout, the perfect crystal included, the guest is an added atom. It may prefer another sort of site, which isn't compared here. A guest beside a vacancy wasn't tried, and a large one may lie lower there. Nor was it tried on the sites of the TaN or inside that, where it may lie lower. Relaxations ran to 0.015 eV/Å, looser than the program's default, on 3 k-points with a Gaussian smearing of 0.25 eV. Each energy is a single point on 18 k-points, at a smearing of 0.15 eV, with a search for lower electronic states, extrapolated to no smearing. In those the program solves a few k-points and interpolates to the rest, which isn't its default, and the search's trials take a coarser mesh. The other cells' meshes are about as dense. The other methods are such single points on r²SCAN's lowest structures, scaled to their own volume of RuAl: PBEsol (510 eV, lengths × 0.9975) and RPBE (510 eV, lengths × 1.0131). Neighbours are an element's atoms up to 1.25 times as far as its nearest. A segregation energy is a form's energy less that of the guest's lowest form in the perfect crystal, so a negative one means that the interface binds it. Whether the guest would dissolve or precipitate isn't tested.", "known_errors": "In our tests on 6 cases at interfaces, twice the area moved the lowest segregation energy by 0.04 eV on average (8% of the mean size, and at most 0.11 eV), and the change in the work of separation by 0.07 eV on average (8% of the mean size, and at most 0.18 eV). Harder searches on other potentials found a form over 0.05 eV lower, in the bulk or at the interface, in none of 20 random cases, and on the faces in 4 of 20. None of those tests had a compound wire or SiO2. An added guest in a conducting compound has many forms. ", "lab_check": "Too few measurements could be compared to pass or fail our segregation energies at interfaces. Against the only one, a loosely measured enthalpy at Al's interface with Al₂O₃, r²SCAN bound the guest too weakly, by 57% of the measured size.", "clean_interface": {"method": "r²SCAN", "surface_cells_of_wire_and_partner": [6, 10], "angle_between_their_shortest_lattice_vectors_deg": 24.7, "wire_strain_percent": 0, "partner_principal_strains_percent": [1.6, -0.5], "wire_thickness_A": 13.0, "partner_thickness_A": 11.1, "wire_atoms_in_a_full_layer": 24, "wire_atoms_added_at_the_interface": 0, "wires_outer_layers": [{"atoms": 24, "spacing_from_the_partners_first_layer_A": 2.37}], "pairs_across_the_interface": {"Al-N": {"shortest_A": 3.94}, "Al-Ta": {"shortest_A": 2.65, "within_3.49_A": {"pairs_per_nm2": 17.2, "mean_A": 2.93}}, "Ru-N": {"shortest_A": 3.7}, "Ru-Ta": {"shortest_A": 2.45, "within_3.79_A": {"pairs_per_nm2": 31.8, "mean_A": 3.04}}}, "work_of_separation_J_m2": 5.07, "work_of_parting_one_layer_within_the_wire_J_m2": 4.23, "found_by": "learned potentials' searches over translations and the number of the wire's formula units, with the lowest forms relaxed in r²SCAN. The orientation and termination were chosen, and the interface was kept sharp."}, "in_the_perfect_crystal": [{"form": "interstitial", "r²SCAN": {"nearest_site_of_the_clean_cell_A": 1.64, "guest_to_neighbours_A": {"Al": [1.89, 1.89], "Ru": [2.11, 2.12]}, "guest_Voronoi_volume_A3": 10.1, "largest_move_of_the_host_A": 0.47, "guest_Bader_charge_e": -0.96}}], "at_the_interface": [{"form": "interstitial, 0.8 Å from the plane, towards the TaN", "such_places_per_nm2": 1.32, "r²SCAN": {"nearest_site_of_the_clean_cell_A": 1.74, "guest_to_neighbours_A": {"Ta": [2.0, 2.01, 2.04], "Al": [2.37], "N": [2.51, 2.57, 2.57]}, "guest_Voronoi_volume_A3": 10.9, "largest_move_of_the_host_A": 0.27, "guest_Bader_charge_e": -0.84, "segregation_energy_eV": -2.09}}, {"form": "interstitial, 0.8 Å from the plane, towards the TaN", "such_places_per_nm2": 1.32, "r²SCAN": {"nearest_site_of_the_clean_cell_A": 1.7, "guest_to_neighbours_A": {"Ta": [2.03, 2.03, 2.03], "N": [2.5, 2.54, 2.56], "Al": [2.7, 2.73]}, "guest_Voronoi_volume_A3": 11.2, "largest_move_of_the_host_A": 0.34, "guest_Bader_charge_e": -0.83, "segregation_energy_eV": -2.08}}, {"form": "interstitial, on the plane", "such_places_per_nm2": 1.32, "r²SCAN": {"nearest_site_of_the_clean_cell_A": 1.96, "guest_to_neighbours_A": {"Al": [2.1, 2.4], "Ta": [2.11, 2.12, 2.19], "Ru": [2.38, 2.83], "N": [2.57]}, "guest_Voronoi_volume_A3": 10.6, "largest_move_of_the_host_A": 0.25, "guest_Bader_charge_e": -0.9, "segregation_energy_eV": -1.93}}, {"form": "interstitial, on the plane", "such_places_per_nm2": 1.32, "r²SCAN": {"nearest_site_of_the_clean_cell_A": 1.54, "guest_to_neighbours_A": {"Al": [1.83], "Ta": [2.09, 2.11, 2.18], "Ru": [2.51, 2.78]}, "guest_Voronoi_volume_A3": 10.9, "largest_move_of_the_host_A": 0.29, "guest_Bader_charge_e": -0.93, "segregation_energy_eV": -1.8}}, {"form": "interstitial, on the plane", "such_places_per_nm2": 1.32, "r²SCAN": {"nearest_site_of_the_clean_cell_A": 1.63, "guest_to_neighbours_A": {"Al": [1.89], "Ta": [2.08, 2.09, 2.16], "N": [2.54]}, "guest_Voronoi_volume_A3": 10.4, "largest_move_of_the_host_A": 0.26, "guest_Bader_charge_e": -0.92, "segregation_energy_eV": -1.76}}, {"form": "interstitial, on the plane", "such_places_per_nm2": 1.32, "r²SCAN": {"nearest_site_of_the_clean_cell_A": 1.69, "guest_to_neighbours_A": {"Ta": [2.08, 2.12, 2.12], "Ru": [2.13], "Al": [2.14], "N": [2.56]}, "guest_Voronoi_volume_A3": 10.5, "largest_move_of_the_host_A": 0.45, "guest_Bader_charge_e": -0.88, "segregation_energy_eV": -1.47}}], "lowest_form": {"segregation_energy_eV": {"r²SCAN": -2.09, "PBEsol": -2.06, "RPBE": -1.96}, "agreement": "The methods agree on the sign. In r²SCAN, PBEsol and RPBE the interface binds the guest. They span 0.13 eV, or 6% of the largest."}, "cohesion": {"method": "The cell is parted between its two materials by 13 Å of vacuum, with a dipole correction, and relaxed. The change in the work of separation is the guest's energy on the faces less that in its lowest form at the interface (Rice and Wang's measure), so a positive one strengthens it and a negative one embrittles it. This is ideal brittle parting, with no plasticity, and it matters only as far as the guest gathers there. r²SCAN relaxed 5 of the potential's forms on the faces. The two materials stay joined at the cell's second interface.", "lab_check": "This sort missed its lab check, of the sign of a guest's effect on adhesion. With the guest in the lowest form that counted on either face, r²SCAN (in some cases r²SCAN+rVV10) had the right sign in 12 of 13 cases where it lowers a measured adhesion, and in 6 of 11 where it raises one (3 of 11 before we found values on oxides' faces unsound, and stopped counting them). With the guest kept on the wire's face those were 9 of 13 and 9 of 11. Most of the measurements are loose, and a bare face can be far more reactive than a real one.", "doubts": ["Some of these results are doubtful; see the notes after them."], "with_the_guest_on_the_face_of_the_wire": {"form": "added, 1.4 Å beyond the outermost plane of the face of RuAl", "r²SCAN": {"guest_to_neighbours_A": {"Al": [1.77], "Ru": [2.4, 2.47]}, "largest_move_of_the_host_A": 0.22, "guest_Bader_charge_e": -0.86, "change_in_work_function_eV": 0.08, "segregation_energy_eV": -4.51}, "change_in_work_of_separation_eV_per_guest": {"r²SCAN": -2.42, "PBEsol": -2.47, "RPBE": -2.52}, "at_this_coverage": {"r²SCAN": {"J_m2": -0.26, "percent_of_the_clean_work": -5.1}}, "agreement": "The methods agree on the sign. In r²SCAN, PBEsol and RPBE it lowers the work of this parting, which isn't the easiest. They span 0.10 eV, or 4% of the largest."}, "with_the_guest_on_the_face_of_the_other_material": {"form": "added, 1.3 Å beyond the outermost plane of the face of TaN", "r²SCAN": {"guest_to_neighbours_A": {"Ta": [2.2, 2.2, 2.21], "N": [2.77]}, "largest_move_of_the_host_A": 0.05, "guest_Bader_charge_e": -0.78, "change_in_work_function_eV": -0.05, "segregation_energy_eV": -6.03}, "change_in_work_of_separation_eV_per_guest": {"r²SCAN": -3.94, "PBEsol": -3.94, "RPBE": -3.85}, "at_this_coverage": {"r²SCAN": {"J_m2": -0.42, "percent_of_the_clean_work": -8.2}}, "agreement": "The methods agree on the sign. In r²SCAN, PBEsol and RPBE it lowers the work of separation of the interface. They span 0.09 eV, or 2% of the largest."}, "notes_on_the_results": {"doubts": ["In r²SCAN, on the faces, the program questioned a state or an energy (lower_state_not_reached).", "In r²SCAN, on the faces, the cell without the guest is magnetic, which may be an artefact.", "The clean RuAl parts more easily within itself, so this isn't where the joint would break, and its own atoms may also gain by staying on the other face."]}}, "structure": {"about": "The lowest form at the interface, relaxed in r²SCAN, in Å, from the guest outwards. The interface is normal to z.", "cell": [[5.965, 8.436, 0.0], [-11.931, 8.436, 0.0], [0.605, -0.431, 24.019]], "atoms": "F 0.00 0.00 0.00; Ta 0.81 -1.79 0.36; Ta 1.09 1.64 0.38; Ta -2.00 0.14 0.38; Al 0.80 -0.07 -2.23; N 1.72 -0.11 1.82; N -0.78 1.58 1.87; N -1.07 -1.43 1.85; Ru -0.66 2.13 -1.85; Ru -0.76 -2.21 -1.86; Al -2.16 -0.03 -2.28; Ta -1.52 3.00 0.41; Ta 3.42 -0.23 0.35; Ta -2.02 -2.77 0.38; Ru 2.24 2.04 -1.84; Ru 2.13 -2.23 -1.83; Ta 0.66 -1.51 3.25; Ta 0.95 1.42 3.26; Ta -1.75 0.14 3.26; N 1.41 -3.08 1.87; N 1.97 2.84 1.85; N -3.49 0.27 1.88; Ru -0.69 -0.07 -4.21; Al 3.67 -0.12 -2.30; Ru -3.47 2.17 -1.89; Ta 3.21 -3.17 0.43; Ta 0.42 -4.51 0.35; Ta 1.24 4.39 0.35; Ru -3.62 -2.14 -1.81; Ta 3.75 2.69 0.39; Ta -4.28 1.81 0.41; Ta 3.36 -0.24 3.26; Al 0.78 2.08 -4.14; Ta -4.53 -1.21 0.42; Ta -1.45 3.09 3.29; Ta -2.03 -2.80 3.27; Al 0.75 -2.23 -4.15; Ru 2.22 -0.08 -4.23; Al 0.81 4.20 -2.28; N 4.10 -1.79 1.86; N -0.48 4.49 1.85; N -1.31 -4.33 1.85; N -3.18 3.21 1.88; N 4.39 1.18 1.86; Al 0.69 -4.34 -2.29; N -3.75 -2.67 1.86; N 1.66 -0.11 4.70; N -1.03 -1.38 4.71; N -0.74 1.55 4.72; Al -2.16 2.07 -4.15; Al -2.21 -2.15 -4.13; Al -2.09 4.32 -2.04; Al -2.23 -4.30 -2.07; Al -5.06 0.09 -2.03; Ta 3.06 -3.20 3.30; Ta 0.38 -4.47 3.27; Ru -3.71 -0.03 -4.13; Ta 1.24 4.37 3.27; Ta 3.65 2.71 3.27; Ta -4.15 1.82 3.31; Ta -4.45 -1.13 3.30; Ru 5.10 1.95 -1.81; Ru 4.95 -2.30 -1.86; N 1.36 -3.06 4.70; N 1.95 2.83 4.71; N -3.43 0.28 4.74; Al 3.74 1.99 -4.14; Ru -0.73 4.20 -4.14; Al 3.68 -2.21 -4.16; Ru -0.79 -4.31 -4.19; Al 3.63 -4.49 -2.01; Ta -3.85 4.75 0.41; Ta 5.83 -1.89 0.42; Ta -1.28 6.00 0.41; Ta 6.14 1.05 0.43; Ru 2.31 4.15 -4.18; Ta 0.67 -1.51 6.14; N 3.77 -4.74 1.92; Al 0.76 -0.08 -6.33; N 1.11 -6.02 1.87; Ru 2.25 -4.34 -4.13; Ta 0.97 1.44 6.17; Ta -1.73 0.16 6.16; N 4.04 -1.79 4.72; N -5.87 1.97 1.90; N 4.34 1.16 4.71; N -1.32 -4.32 4.71; N -6.17 -1.02 1.90; N -3.14 3.22 4.75; N -0.45 4.50 4.74; N -3.72 -2.66 4.73; Ru -0.71 2.05 -6.23; Al -2.22 -0.05 -6.26; Ru -0.73 -2.19 -6.25; Ru -0.48 6.39 -1.87; Ru 5.23 -0.13 -4.14; Ta 2.85 -6.13 0.42; Ta -6.84 0.52 0.42; Al -5.19 2.08 -4.04; Al 6.60 -0.26 -2.01; Ta 5.74 -1.94 3.30; Ru -3.69 4.18 -4.08; Al -5.14 -2.15 -4.14; Ru 2.25 2.03 -6.25; Ta 6.04 1.02 3.30; Ta -3.83 4.78 3.31; Al -5.19 4.16 -2.06; Ta -1.16 6.03 3.31; Ta 3.36 -0.24 6.14; Ru 2.25 -2.20 -6.26; N 6.75 -0.51 1.93; Ru 1.97 -6.51 -1.86; Ta -1.44 3.09 6.18; Ta -2.02 -2.78 6.17; N -2.88 6.18 1.90; Ru -6.63 2.03 -1.75; Ta 5.41 -4.86 0.42; Al 3.75 -0.08 -6.30; Ru -3.65 6.25 -1.75; Ru -3.72 2.06 -6.18; Ta 2.76 -6.16 3.31; Al 0.76 4.16 -6.25; Ru -3.70 -2.17 -6.22; N 6.43 -3.49 1.90; Ta 3.05 -3.20 6.16; Ta -6.82 0.56 3.31; Ta 0.37 -4.46 6.15; Ta 3.65 2.71 6.14; Al 0.76 -4.30 -6.28; Ta 1.26 4.38 6.17; Ta -4.13 1.82 6.20; Ta -4.42 -1.12 6.18; Al 0.69 -6.43 -4.15; N 3.74 -4.76 4.74; N 1.06 -6.01 4.72; N -5.82 1.96 4.75; N 1.70 -0.09 7.58; N -0.99 -1.36 7.58; N -0.72 1.57 7.60; Al -2.21 6.31 -4.04; N -6.12 -0.99 4.75; Ru -6.67 -0.04 -4.07; Al -2.22 4.17 -6.24; Ru 5.21 -4.30 -4.06; Al -2.22 -4.29 -6.32; Ta 5.43 -4.91 3.31; Al -5.21 -0.05 -6.23; Al 6.71 -2.21 -4.05; N 1.38 -3.04 7.53; N 6.72 -0.55 4.74; N -2.83 6.18 4.75; N 1.99 2.86 7.58; N -3.42 0.27 7.61; Ru 5.23 2.02 -6.26; Ru -0.76 -0.08 -8.37; Ru 5.23 -2.19 -6.22; Ta 8.39 -0.64 0.42; Al -8.17 -0.05 -2.06; Al 3.74 -4.30 -6.26; Al 3.73 -6.43 -4.05; Al 0.75 2.03 -8.34; Ta 5.72 -1.96 6.17; N 3.45 -7.72 1.91; Al 0.76 -2.19 -8.36; Ta 6.03 1.01 6.16; Ru 2.26 -0.09 -8.40; Ta -3.83 4.77 6.19; N 6.42 -3.51 4.75; Ta -1.15 6.04 6.20; N 4.05 -1.79 7.56; N 4.36 1.18 7.53; Al -2.24 2.05 -8.27; N -1.28 -4.31 7.58; Ru -0.74 6.28 -6.18; N -3.14 3.22 7.61; N -0.44 4.49 7.61; N -3.70 -2.65 7.60; Al -2.23 -2.19 -8.34; Ta 8.41 -0.69 3.31; Al -5.21 4.16 -6.20; Ru 8.19 -0.08 -4.06; Ru -3.72 -0.06 -8.34; Ta 2.74 -6.18 6.17; Ta 0.76 -1.46 9.01; Al 6.73 -0.08 -6.26; Ru 2.24 -6.40 -6.21; Ta -1.67 0.14 9.06; Ta -6.82 0.55 6.19; Ta 1.00 1.45 9.08; Ru -6.69 2.05 -6.18; Ru -0.73 4.16 -8.34; Al 3.74 2.03 -8.36; Al 3.74 -2.18 -8.38; Ru -0.73 -4.30 -8.40; Ru -3.71 6.27 -6.18; Ta 5.41 -4.93 6.18; Ru 2.23 4.14 -8.37; Ta 3.43 -0.20 9.03; N 3.69 -4.77 7.58; Ru 2.25 -4.29 -8.39; Ta -1.42 3.12 9.07; Ta -1.98 -2.76 9.08; N 3.43 -7.73 4.75; N 1.06 -6.01 7.56; N -5.83 1.95 7.62; N -6.12 -0.99 7.61; Ru 5.24 -0.07 -8.40; Al -5.20 2.06 -8.29; Al -5.22 -2.17 -8.27; Ru -3.71 4.17 -8.32; Ta 3.02 -3.16 9.04; Ta 0.45 -4.42 9.03; N 6.67 -0.55 7.58; Ta 1.31 4.36 9.06; Ta 3.74 2.76 9.01; Ta -4.41 -1.10 9.07; Ta -4.13 1.81 9.11; N -2.85 6.17 7.62; Al -8.19 -0.05 -6.19; Ta 8.40 -0.71 6.18; Al 0.69 -0.09 -10.44; N 6.38 -3.55 7.59; Al 0.76 -6.40 -8.37; Al -2.22 6.28 -8.29; Ru -0.81 2.04 -10.41; Ru -6.70 -0.05 -8.32; Al -2.25 -0.11 -10.47; Ru -0.74 -2.23 -10.46; Ru 5.24 -4.27 -8.35; Ru 2.24 1.99 -10.47; Ta 5.70 -2.00 9.06; Al 6.73 -2.16 -8.30; Ta 6.00 1.06 9.04; Ta -3.89 4.69 9.06; Ru 2.22 -2.19 -10.52; Ta -1.14 6.03 9.11; Al 3.74 -6.38 -8.30; Al 3.73 -0.10 -10.54; Ru -3.67 2.05 -10.39; Ru -0.26 -0.58 11.25; Al 0.73 4.11 -10.47; Ru -3.79 -2.18 -10.41; Ta 2.72 -6.22 9.06; N 3.39 -7.77 7.59; Ta -6.87 0.47 9.06; Al 0.75 -4.32 -10.53; Al -2.22 4.19 -10.44; Al -2.30 -4.31 -10.44; Ru 2.57 -0.61 11.31; Ta 5.31 -4.96 9.06; Al -5.20 -0.03 -10.44; Ru -3.13 -0.46 11.27; Ru 8.22 -0.05 -8.35; Al -1.63 1.62 11.50; Al 1.24 -2.79 11.45; Ru -0.15 3.76 11.27; Al 1.27 1.57 11.72; Ru 5.21 2.03 -10.52; Ru 5.26 -2.15 -10.48; Al 3.77 -4.24 -10.51; Ru 2.72 3.64 11.25; Al -1.71 -2.65 11.72; Ru -0.69 6.27 -10.39; Ru -3.02 3.76 11.27; Al 4.22 1.43 11.45; Ru -0.41 -4.83 11.31; Ta 8.29 -0.75 9.06; Al -5.15 4.18 -10.41; Ru 2.28 -6.37 -10.48; Al 6.75 -0.02 -10.51; Ru 2.92 -4.72 11.21; Ru -6.70 2.08 -10.41; Al 4.36 -2.59 11.51; Al -4.61 -2.60 11.50; Ru 5.90 -0.50 11.21; Al -4.57 1.66 11.74; Ru -3.71 6.30 -10.41; Ru -6.00 -0.46 11.27; Al -8.13 -0.04 -10.41; Al -1.58 5.87 11.74; Al 1.38 -6.81 11.51; Ru 6.09 -4.59 11.36; Al 7.46 -2.45 11.50; Al 4.48 -6.67 11.50; Ru 9.07 -0.38 11.36"}, "run_times": ["relaxations with the learned potential PET-MAD, which propose the guest's sites, 4 runs (128 to 284 atoms): 161 to 597 s each on 16 vCPUs (AMD EPYC, Intel Xeon).", "r²SCAN relaxation, 9 runs (128 to 129 atoms): 159 to 689 s each on 8 vCPUs (AMD EPYC).", "r²SCAN single point, with a search for lower electronic states, in the DFT code, 11 runs (128 to 285 atoms): 35 to 1,023 s each on one H100.", "r²SCAN single point, with a search for lower electronic states, in the DFT code, 2 runs (129 to 284 atoms): 74 to 107 s each on one H200.", "PBEsol stresses of the perfect crystal, for its lattice, in the DFT code (2 atoms): 5 s on 16 vCPUs (AMD EPYC).", "PBEsol single point, with a search for lower electronic states, in the DFT code, 2 runs (128 to 129 atoms): 20 to 36 s each on one H200.", "RPBE stresses of the perfect crystal, for its lattice, in the DFT code (2 atoms): 5 s on 16 vCPUs (AMD EPYC).", "RPBE single point, with a search for lower electronic states, in the DFT code, 8 runs (128 to 285 atoms): 22 to 132 s each on one H100.", "r²SCAN relaxation, 8 runs (284 to 285 atoms): 753 to 2,649 s each on 16 vCPUs (AMD EPYC, AMD EPYC 9755, Intel Xeon, Intel Xeon Platinum 8488C).", "PBEsol single point, with a search for lower electronic states, in the DFT code, 6 runs (284 to 285 atoms): 52 to 80 s each on one H100.", "r²SCAN relaxation, 7 runs (284 to 285 atoms): 33 to 57 s each on one H100."]}